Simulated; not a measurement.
{"what": "The passage of one In atom through monolayer 1H-TaS₂ with O in place of one S of the upper face.", "series": ["Metals through monolayer 1H-TaS₂ with O in place of one S of the upper face (the metal changes)", "In through openings in monolayer 1H-TaS₂ (the opening changes)", "In through sheets with O in place of one chalcogen of the upper face (the sheet changes)"], "method": "Plane-wave PAW DFT in our DFT code, with a smooth cutoff about 540 eV, Gaussian smearing of 0.1 eV, a dipole correction and a search for lower electronic states at each minimum and top. Structures, and every value that names no other method, are from rev-vdW-DF2 on a shifted 2×2 k-mesh, at its own lattice constant. The values of r²SCAN+rVV10, RPBE are single points at those structures, and not their own minima or saddles. RPBE has no dispersion. In our tests r²SCAN+rVV10 made cells of this sheet magnetic with no guest, which is probably false and makes that method's values noisy. Each value under energies includes the change that rev-vdW-DF2 gave on a shifted 4×4 k-mesh. The periodic cell is neutral, with one guest, and the sheet free-standing, with no substrate, metal film or field. Energies are static, with no zero-point or thermal terms, and with collinear spin and no spin–orbit coupling.", "search": "The learned potential PET-MAD-S 1.6 proposed the structures: it dropped the atom on up to ten spots of each face (or of one, where they're alike) and put it at 16 random places in the sheet, all within 2.5 Å of the defect's middle, and relaxed 14 ways through, of which 3 had their minima relaxed in DFT. The minima and tops given here were then relaxed in rev-vdW-DF2, with every atom free and the cell fixed, the tops by a climbing elastic band. The atom was also dropped into the widest channel in rev-vdW-DF2 itself. The path is the lowest over all those hops, which may be joined through copies by symmetry. Hops that looked far lower than the highest weren't climbed. No path was tried on which the atom stays behind in place of one of the sheet's, so a lower route may exist. The landings and the path were chosen on the coarser k-mesh. In choosing the deepest minimum, one more within 0.15 eV of the lowest was also compared on the finer one.", "lab_check": "The barriers are unchecked, as we found no measured one for a metal's passage through a known opening. Against related measurements, mostly on supported sheets or bulk crystals, r²SCAN+rVV10 missed two of our marks. Taking a top under the free atom's energy plus 0.3 eV as passable, it gave 4 of 5 reported outcomes (3 of them inferred with DFT's help), but not the only one that was blocked, Au at bilayer silica. For K on graphene it gave a binding 46% (0.46 eV) stronger, and a height just over 7% lower, than those on graphite, against marks of 25% and 7%. It met our marks on 6 bond lengths in graphene's holes (1.2% off on average; 4 are EXAFS fits of N-doped carbon powders) and on adatoms' sites and magnetism (5 of 6 right, but not Co's site).", "known_errors": "The search can miss a lower path or minimum. A second one, with other random starts and twice the effort, moved 5 of 58 random cases' barriers by over 0.1 eV: one down by 0.4 eV (53%), and four up by 8 to 14%. Another learned potential led DFT to a barrier over 0.1 eV lower in 2 of 27 (by 4 to 5%), and to such a deeper minimum in 1 of 28 (by 7% of its binding). Cells about twice as large moved 10 barriers by 0.05 eV on average (1.5% of their mean, but 45% of the smallest), and their binding energies by up to 7%, though the cases that depend most on the k-mesh weren't among them. In 4 cases VASP, on the same structures, differed by up to 0.02 eV in the barrier (at most 8%) and up to 0.13 eV in the binding energy (29% of that one).", "definitions": "A minimum counts if the guest has pulled none of the sheet's atoms from its place and lies within 3.3 Å of the defect's axis, or else only where no other was found. A landing is the lowest such one that an atom dropped from that side relaxed into, which can lie within the sheet, or at which the proposed paths stopped at over 2.1 Å from the middle on that side, if the way from there has the same top. A barrier is the path's top over that landing, so it leaves out the energy to get away again afterwards. The binding energy is the free atom's and the empty sheet's, less that of the deepest minimum that counts, which needn't lie on the path. A height is over the sheet's middle plane, as that lies about the atom. The solid metal is tetragonal In.", "empty_sheet": {"cell": "Ta16O1S31", "unstrained_lattice_constant_A": 3.325, "faces_are_alike": false, "widest_straight_channel_radius_to_the_nuclei_A": 1.86, "cell_moment_muB": {"rev-vdW-DF2": 0.0, "r²SCAN+rVV10": 0.16, "RPBE": 0.0}, "work_function_of_the_upper_face_eV": 6.12, "about": "This is the lowest form that was found from starts near the plain cut. One whose atoms have hopped to other sites could be lower.", "largest_move_as_the_opening_relaxed_A": 0.2}, "free_atom_moment_muB": {"rev-vdW-DF2": 1.0, "r²SCAN+rVV10": 1.0, "RPBE": 1.0}, "energies": {"barrier_from_above_eV": {"rev-vdW-DF2": 5.22, "r²SCAN+rVV10": 5.22, "RPBE": 4.91}, "barrier_from_below_eV": {"rev-vdW-DF2": 5.15, "r²SCAN+rVV10": 5.06, "RPBE": 4.94}, "binding_energy_eV": {"rev-vdW-DF2": 3.26, "r²SCAN+rVV10": 3.3, "RPBE": 2.59}, "top_over_the_free_atom_eV": {"rev-vdW-DF2": 1.97, "r²SCAN+rVV10": 1.92, "RPBE": 2.32}, "deepest_minimum_over_the_solid_metal_eV": {"rev-vdW-DF2": -0.83}, "top_over_the_solid_metal_eV": {"rev-vdW-DF2": 4.39}, "deepest_minimum_over_an_adatom_on_the_perfect_sheet_eV": {"rev-vdW-DF2": -0.07, "r²SCAN+rVV10": -0.27, "RPBE": -0.01}, "top_over_an_adatom_on_the_perfect_sheet_eV": {"rev-vdW-DF2": 5.15, "r²SCAN+rVV10": 4.96, "RPBE": 4.9}}, "agreement": {"barrier_from_above": "The 3 functionals span 0.31 eV (6% of rev-vdW-DF2's value), and agree on the sign.", "binding_energy": "The 3 functionals span 0.71 eV (22% of rev-vdW-DF2's value), and agree on the sign.", "top_over_the_free_atom": "The 3 functionals span 0.40 eV (20% of rev-vdW-DF2's value), and agree on the sign."}, "rates": {"about": "log₁₀ of the passages a second of an atom at the upper landing, by Arrhenius's law with an assumed, and not calculated, attempt frequency of 10¹³ per second. It leaves out getting away on the far side, and the atom's leaving by easier ways.", "at_100_C": {"rev-vdW-DF2": -57.5, "r²SCAN+rVV10": -57.5, "RPBE": -53.3, "spread_in_decades": 4.2}, "at_400_C": {"rev-vdW-DF2": -26.1, "r²SCAN+rVV10": -26.1, "RPBE": -23.8, "spread_in_decades": 2.3}}, "landing_from_above": {"height_A": 3.35, "nearest_neighbours_A": {"O": [2.4], "Ta": [3.55]}, "guest_hirshfeld_moment_muB": 0.0, "guest_bader_charge_e": 0.77, "largest_move_of_a_sheet_atom_A": 0.1, "cell_moment_muB": {"rev-vdW-DF2": 0.0, "r²SCAN+rVV10": 0.66, "RPBE": 0.0}, "work_function_of_the_upper_face_eV": 5.51}, "landing_from_below": {"height_A": -3.77, "nearest_neighbours_A": {"S": [2.9, 2.9, 2.94]}, "guest_hirshfeld_moment_muB": 0.0, "guest_bader_charge_e": 0.69, "largest_move_of_a_sheet_atom_A": 0.04, "cell_moment_muB": {"rev-vdW-DF2": 0.0, "r²SCAN+rVV10": 1.04, "RPBE": 0.0}, "work_function_of_the_upper_face_eV": 6.09}, "top_of_the_path": {"height_A": -2.02, "nearest_neighbours_A": {"S": [2.35, 2.44, 2.58], "Ta": [3.01]}, "guest_hirshfeld_moment_muB": 0.0, "guest_bader_charge_e": 1.03, "sheet_bonds_opened": ["O–Ta from 2.07 to 4.89 Å", "S–Ta from 2.51 to 5.12 Å", "S–Ta from 2.47 to 4.13 Å", "S–Ta from 2.49 to 4.75 Å", "S–Ta from 2.46 to 4.05 Å"], "sheet_bonds_made": ["S–Ta from 5.41 to 2.52 Å", "S–Ta from 4.21 to 2.43 Å"], "largest_move_of_a_sheet_atom_A": 2.98, "cell_moment_muB": {"rev-vdW-DF2": 0.0, "r²SCAN+rVV10": 0.52, "RPBE": 0.0}, "work_function_of_the_upper_face_eV": 5.71, "energy_of_bending_the_sheet_alone_eV": 5.93}, "path": {"about": "From above to below, in rev-vdW-DF2, without the finer mesh. Energies count from the landing from above, and the images' include the smearing's entropy.", "steps": [{"minimum_eV": 0.0, "height_A": 3.35, "nearest_neighbours_A": {"O": [2.4], "Ta": [3.55]}}, {"hop": "climbed", "top_eV": 5.25, "images_height_A": [3.35, 3.26, 1.63, -0.02, -2.02, -3.72, -3.84, -3.88, -3.77], "images_eV": [0.0, 1.59, 4.64, 5.18, 5.28, 4.17, 1.83, 0.25, 0.07], "images_cell_moment_muB": [0, 0, 0, 0, 0, 0, 0, 0, 0]}, {"minimum_eV": 0.07, "height_A": -3.77, "nearest_neighbours_A": {"S": [2.9, 2.9, 2.94]}}], "crosses_this_far_from_the_axis_A": 1.6, "higher_paths_tops_eV": [5.71]}, "structures": {"about": "Cartesian positions in Å, from rev-vdW-DF2, of the guest and of 24 of the sheet's atoms about its way.", "cell": [[13.302, 0.0, 0.0], [-6.651, 11.52, 0.0], [0.0, 0.0, 17.0]], "empty": ["Ta -1.56 0.92 -0.04", "O 0.02 -0.03 0.97", "S 0.00 0.00 -1.77", "S -1.64 2.83 1.54", "S -1.69 2.88 -1.56", "Ta -0.03 -1.82 -0.04", "S 1.62 -2.82 1.55", "S 1.64 -2.88 -1.55", "Ta 1.55 0.95 -0.03", "S 3.25 0.01 1.54", "S 3.32 0.02 -1.54", "Ta 0.03 3.80 -0.02", "S 1.65 2.83 1.56", "S 1.69 2.87 -1.58", "Ta 3.33 -1.94 -0.01", "Ta 5.00 0.95 0.03", "Ta 3.31 3.86 0.02", "S 4.96 2.87 1.59", "S 4.98 2.88 -1.52", "S -3.26 0.00 1.53", "S -3.33 0.02 -1.54", "Ta -3.29 -1.94 -0.02", "S -1.62 -2.84 1.56", "S -1.64 -2.90 -1.58"], "landing_from_above": ["In 0.72 0.39 3.27", "Ta -1.57 0.90 -0.06", "O 0.03 0.01 1.00", "S 0.00 0.00 -1.77", "S -1.63 2.81 1.53", "S -1.69 2.88 -1.54", "Ta -0.02 -1.82 -0.07", "S 1.62 -2.81 1.54", "S 1.64 -2.89 -1.55", "Ta 1.60 0.94 -0.12", "S 3.22 0.00 1.54", "S 3.33 0.01 -1.59", "Ta 0.03 3.83 -0.02", "S 1.62 2.80 1.56", "S 1.68 2.89 -1.60", "Ta 3.35 -1.91 -0.02", "Ta 4.98 0.93 0.02", "Ta 3.28 3.84 0.03", "S 4.97 2.87 1.58", "S 4.99 2.89 -1.50", "S -3.25 0.01 1.55", "S -3.34 0.03 -1.56", "Ta -3.28 -1.91 -0.02", "S -1.61 -2.82 1.56", "S -1.65 -2.90 -1.58"], "landing_from_below": ["In -1.84 1.07 -3.79", "Ta -1.55 0.89 -0.01", "O 0.03 -0.01 0.95", "S 0.01 0.00 -1.78", "S -1.65 2.83 1.53", "S -1.68 2.88 -1.53", "Ta -0.03 -1.84 -0.04", "S 1.62 -2.82 1.53", "S 1.65 -2.89 -1.55", "Ta 1.59 0.94 -0.05", "S 3.25 0.01 1.54", "S 3.32 0.02 -1.56", "Ta 0.05 3.83 -0.01", "S 1.64 2.82 1.56", "S 1.69 2.87 -1.59", "Ta 3.34 -1.92 -0.01", "Ta 5.00 0.94 0.02", "Ta 3.29 3.86 0.02", "S 4.97 2.88 1.57", "S 4.98 2.88 -1.52", "S -3.28 0.01 1.53", "S -3.33 0.02 -1.54", "Ta -3.29 -1.94 -0.01", "S -1.62 -2.84 1.56", "S -1.65 -2.90 -1.58"], "top_of_the_path": ["In 1.23 0.58 -2.59", "Ta -1.77 0.83 0.02", "O -0.16 -0.03 0.64", "S -0.88 -0.36 -2.13", "S -1.75 2.75 1.75", "S -1.61 2.88 -1.35", "Ta -0.23 -1.83 -0.10", "S 1.63 -2.62 1.34", "S 1.37 -2.98 -1.69", "Ta 4.05 0.93 -1.64", "S 3.16 0.17 0.43", "S 3.30 -0.92 -2.92", "Ta -0.22 3.98 0.38", "S 1.59 2.77 1.12", "S 2.49 2.64 -2.30", "Ta 3.29 -2.10 -0.50", "Ta 5.33 1.28 0.76", "Ta 3.43 3.95 0.19", "S 4.96 3.20 2.05", "S 5.20 3.02 -1.19", "S -3.33 0.00 1.69", "S -3.63 0.07 -1.43", "Ta -3.44 -1.90 0.07", "S -1.68 -2.80 1.60", "S -1.86 -3.05 -1.49"]}, "run_times": ["relaxation with rev-vdW-DF2 in our DFT code (3 atoms): 9 s on 8 vCPUs (AMD EPYC).", "starting structures, relaxed by the learned potential PET-MAD-S 1.6 (48 atoms): 43 s on 4 vCPUs (AMD EPYC).", "rev-vdW-DF2 relaxations in our DFT code, with searches for lower electronic states, 15 runs (48 to 49 atoms): 152 to 651 s each on 16 vCPUs (AMD EPYC, AMD EPYC 9755, Intel Xeon).", "a search for resting places and paths, by the learned potential PET-MAD-S 1.6 (49 atoms): 594 s on 8 vCPUs (AMD EPYC).", "rev-vdW-DF2 climbing elastic band in our DFT code, with a search for lower electronic states at its top, 3 runs (49 atoms): 1,019 to 1,413 s each on 16 vCPUs (AMD EPYC, Intel Xeon).", "single points in our DFT code, with searches for lower electronic states, by rev-vdW-DF2, r²SCAN+rVV10, RPBE, 6 runs (1 to 49 atoms): 563 to 3,407 s each on 16 vCPUs (AMD EPYC, Intel Xeon, Intel Xeon 6975P-C).", "single points in our DFT code, with searches for lower electronic states, by rev-vdW-DF2 (48 atoms): 380 s on 16 vCPUs (Intel Xeon).", "rev-vdW-DF2 relaxation of the solid metal in our DFT code (1 atoms): 28 s on 8 vCPUs (Intel Xeon)."]}